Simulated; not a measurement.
{"formula": "Ca12Cu6In", "space_group": "Im-3", "property": "electric field gradients and quadrupole couplings", "method": {"name": "r²SCAN", "program": "dft", "known_error": "In our tests on 74 crystals, 83 quadrupole couplings of various elements lay typically 10% from the measured ones, and within 25% four times in five, though small ones can be far off."}, "notes": ["The gradients are for atoms at rest. Vzz is the tensor's principal value of largest size. A coupling is the size of eQVzz/h, for the isotope's tabulated quadrupole moment Q (Stone, IAEA, INDC(NDS)-0833, 2021).", "Spin–orbit coupling is left out, which can move the gradients at and beside In. In our tests it moved some heavy elements' by next to nothing, and Bi's in Bi₂Se₃ by over half."], "caution": "Some of these results are doubtful; see the notes after them.", "structure": {"cell": {"a": 10.278}, "sites": [["Ca", "24g", 0, 0.183, 0.2989], ["Cu", "12e", 0.1155, 0, 0.5], ["In", "2a", 0, 0, 0]], "relaxed_in": "r²SCAN", "starting_structure": "a calculated one from the Alexandria database"}, "values": {"sites": {"Ca": {"Vzz_1e21_V_per_m2": 1.47, "asymmetry": 0.38, "isotope": "43Ca", "quadrupole_coupling_size_MHz": 1.45, "highest_NQR_line_MHz": 0.306}, "Cu": {"Vzz_1e21_V_per_m2": 3.2, "asymmetry": 0.02, "Vzz_axis": "along ⟨100⟩", "isotope": "63Cu", "quadrupole_coupling_size_MHz": 17.0, "highest_NQR_line_MHz": 8.51}, "In": {"Vzz_1e21_V_per_m2": 0.0}}}, "ground_state": {"method": "r²SCAN", "program": "dft", "energy_above_hull_meV_per_atom": 43, "magnetic_order": "none"}, "notes_on_the_results": {"notes": ["Among the atoms of Cu, Vzz lies along 3 different directions.", "By Löwdin's projections, Cu's d orbitals hold 9.79 electrons, and dxy + dx²−y² − (dxz + dyz)/2 − dz² is 0.00, with z along the axis of Vzz. These counts move charge from anions to cations, so they compare only between sites with like neighbours, and to about 0.03 electron. A positive imbalance makes Vzz more positive, but uneven p orbitals, which aren't counted, often outweigh it.", "At Ca, a coarser mesh of k-points may change the gradient by up to a quarter, or by 0.04 × 10²¹ V/m² where it is small."]}, "run_times": {"this_property": ["r²SCAN single point with electric field gradients, 2 runs (19 atoms): 11 s (6×6×6 k-mesh) and 13 s (7×7×7 k-mesh) on 16 vCPUs (Intel Xeon).", "r²SCAN single point (19 atoms, 6×6×6 k-mesh): 20 s on 16 vCPUs (Intel Xeon).", "Together these used 12 vCPU-minutes."]}}